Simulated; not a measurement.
{"material": "amorphous As₂₈Sb₈Se₃₅.₂Te₂₈.₈", "family": "chalcogenide glasses", "design": {"Ge": 0, "As": 28, "Sb": 8, "Si": 0, "Ga": 0, "chalcogens": {"Se": 55, "Te": 45}}, "nominal_atomic_percent": {"As": 28, "Sb": 8, "Se": 35.2, "Te": 28.8}, "method": "One small cell of this glass, which a learned potential quenched from the melt. r²SCAN-D3 in the DFT code relaxed the atoms without spin, in a cell whose volume the potential had set, and HSE06 was run on the result. A gap lies between a cell's highest filled and lowest empty levels at Γ. The gap without tail states leaves about four orbitals per hundred atoms out of each band. The formation energy is from the elements' crystals, with no correction. The quench is many orders of magnitude faster than any real melt's, and the glass has no hydrogen or pores, so a deposited film may be denser or lighter. This composition may crystallise or unmix when it is really melted. In tests r²SCAN-D3 lowered the potential's resting cells by 20 to 75 meV/atom, so the potential's structures are approximate. No glass with Sb and without Ge was compared with measurements. In such selenides this potential has given Sb four Se at 2.72 Å, where measured Ge–Ga–Sb–Se glasses have three at 2.58 Å, so this network may be its artefact.", "check_against_measurements": "None of these values has been checked against measurements.", "atoms_in_the_cell": {"As": 22, "Sb": 6, "Se": 28, "Te": 23}, "shows_crystalline_order": false, "formation_energy_ev_per_atom": -0.0, "relaxation": {"converged": true, "steps": 30, "energy_change_ev": -2.323, "largest_force_left_ev_per_angstrom": 0.028}, "structure_from_the_learned_potential": {"cubic_cell_side_angstrom": 13.615, "positions_angstrom": {"As": [[0.975, 5.5, 0.879], [6.329, 3.425, 9.737], [6.346, 7.671, 9.109], [8.053, 10.004, 6.264], [7.81, 5.184, 3.278], [9.887, 11.75, 6.372], [5.499, 13.46, 0.479], [9.253, 8.247, 4.942], [2.58, 0.484, 7.714], [8.528, 0.974, 8.465], [0.873, 9.821, 3.246], [11.461, 5.3, 12.726], [13.384, 9.188, 10.373], [6.968, 10.87, 2.69], [1.026, 8.754, 13.49], [3.063, 4.164, 0.637], [8.286, 1.416, 12.581], [1.905, 9.914, 11.462], [0.933, 3.926, 7.164], [12.694, 3.847, 8.863], [8.574, 12.5, 9.847], [2.628, 0.952, 11.677]], "Sb": [[9.774, 3.246, 5.837], [0.073, 7.015, 5.584], [0.567, 1.462, 1.199], [3.406, 9.756, 8.184], [10.467, 2.213, 2.226], [8.983, 7.58, 0.603]], "Se": [[0.211, 5.412, 12.195], [11.444, 1.701, 4.615], [8.198, 13.459, 6.337], [11.853, 0.257, 1.19], [13.25, 3.826, 1.979], [0.106, 10.334, 8.259], [8.899, 7.566, 11.546], [8.173, 0.956, 2.504], [2.947, 8.138, 10.263], [9.786, 13.295, 11.765], [5.285, 11.366, 9.095], [0.447, 1.791, 12.235], [10.544, 11.729, 8.715], [10.086, 5.152, 4.064], [5.092, 8.081, 7.093], [6.137, 0.568, 11.863], [2.575, 9.492, 1.558], [11.52, 7.01, 0.781], [7.317, 4.743, 7.945], [2.021, 8.618, 4.993], [11.952, 10.79, 11.467], [10.936, 6.673, 10.8], [11.239, 4.903, 7.296], [8.319, 5.071, 0.921], [6.483, 11.247, 0.353], [6.138, 1.276, 8.621], [7.312, 7.557, 3.634], [1.355, 6.234, 7.704]], "Te": [[3.34, 4.917, 11.773], [9.344, 12.035, 2.717], [8.771, 3.266, 10.754], [10.727, 9.551, 3.16], [5.337, 7.893, 0.015], [5.656, 2.351, 5.086], [3.835, 11.59, 5.209], [5.396, 4.908, 6.213], [0.144, 0.588, 6.628], [12.088, 1.282, 8.732], [3.078, 2.159, 4.036], [4.37, 5.972, 2.067], [2.64, 4.857, 4.251], [5.705, 12.976, 3.731], [3.003, 12.743, 13.582], [1.521, 12.33, 3.904], [2.794, 2.903, 8.707], [12.025, 8.894, 6.919], [5.944, 5.766, 11.961], [12.893, 10.723, 0.244], [1.724, 12.835, 9.861], [6.12, 9.742, 10.839], [8.704, 8.556, 8.331]]}}, "structure_relaxed_by_dft": {"cubic_cell_side_angstrom": 13.615, "positions_angstrom": {"As": [[0.904, 5.394, 0.726], [6.383, 3.715, 9.375], [6.594, 7.46, 8.919], [8.329, 9.86, 6.062], [7.876, 5.207, 3.318], [9.886, 11.782, 6.554], [5.688, 0.239, 0.55], [9.756, 8.321, 4.74], [2.461, 0.404, 7.8], [8.561, 1.107, 8.231], [1.072, 9.161, 3.224], [11.618, 5.615, 12.433], [13.48, 9.175, 10.556], [6.92, 10.964, 2.446], [1.134, 8.715, 0.036], [2.789, 3.814, 0.424], [8.449, 1.844, 12.522], [2.049, 9.803, 11.635], [0.554, 3.722, 7.384], [12.367, 3.619, 9.063], [8.558, 12.851, 9.923], [2.72, 0.948, 11.665]], "Sb": [[9.523, 3.045, 5.896], [0.009, 6.83, 5.78], [0.324, 1.548, 1.14], [3.597, 9.912, 8.469], [10.324, 2.178, 2.366], [9.093, 7.734, 0.586]], "Se": [[0.363, 5.74, 11.959], [11.174, 1.425, 4.735], [7.851, 13.022, 6.621], [11.699, 0.21, 1.216], [12.738, 3.903, 1.365], [0.122, 10.395, 8.451], [8.782, 7.047, 11.558], [7.903, 1.407, 2.491], [3.016, 8.081, 10.19], [9.885, 0.053, 11.77], [5.221, 11.291, 9.988], [0.577, 1.907, 12.191], [10.398, 11.638, 8.966], [10.097, 4.93, 4.125], [5.26, 8.372, 7.184], [6.209, 1.148, 11.966], [2.867, 9.285, 1.619], [11.618, 7.316, 0.567], [7.083, 4.991, 7.391], [2.228, 8.017, 4.968], [11.983, 10.595, 11.856], [10.935, 7.094, 10.636], [10.911, 4.665, 7.434], [8.438, 5.219, 0.961], [6.721, 11.695, 0.156], [6.171, 1.537, 8.431], [7.642, 7.579, 3.773], [1.071, 6.044, 7.967]], "Te": [[3.49, 4.709, 11.681], [9.193, 12.128, 3.102], [8.828, 3.422, 10.382], [10.812, 9.873, 2.883], [5.625, 8.563, 13.074], [5.451, 2.537, 4.701], [3.68, 11.469, 5.162], [4.868, 4.969, 6.023], [0.026, 0.458, 6.743], [12.007, 1.024, 8.864], [2.781, 1.961, 4.402], [4.312, 5.309, 1.96], [2.32, 4.696, 3.89], [5.559, 12.859, 3.687], [3.155, 13.044, 0.114], [1.19, 11.668, 4.057], [2.507, 2.807, 8.866], [12.242, 9.008, 6.903], [5.79, 5.798, 12.763], [13.551, 11.104, 0.184], [1.851, 12.709, 9.982], [6.962, 9.584, 10.748], [8.935, 8.212, 8.001]]}}, "run_times": ["a learned potential's quench at 0.5 K/ps in LAMMPS, 4 melts to a run, 4 runs (399 to 400 atoms): 4,329 to 7,209 s each on 4 vCPUs (AMD EPYC, Intel Xeon).", "a learned potential's quench of 6 small cells in LAMMPS (79 atoms): 348 s on 4 vCPUs (AMD EPYC).", "r²SCAN-D3 relaxation, 6 runs (79 to 82 atoms): 137 to 462 s each on 16 vCPUs (AMD EPYC).", "r²SCAN-D3 single point, 6 runs (79 to 82 atoms): 10 to 17 s each on 16 vCPUs (AMD EPYC).", "HSE06 single point, 6 runs (79 to 82 atoms): 31 to 53 s each on 16 vCPUs (AMD EPYC)."]}